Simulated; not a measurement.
{"formula": "K", "space_group": "Fm-3m", "property": "optical response and colour of a metal", "method": {"name": "r²SCAN", "program": "dft", "known_error": "In our tests on 21 metals, its reflectance near 633 nm missed the measured one by 4 percentage points in the median, but by 19 to 28 in copper, TiN and AuAl₂, and in an earlier test by 38 in VN."}, "notes": ["The spectrum is that of independent particles, without local fields or spin–orbit coupling. The free electrons' damping isn't calculated, but taken as 0.1 eV. The transitions between bands are smeared by 0.1 eV, and their lifetimes, which would smooth peaks and dips, are left out.", "A reflectance is a flat surface's at normal incidence, and the colour is that of its mirror reflection in daylight. They and ε are means over polarisations. The film is free-standing and has that mean ε, and the sunlight is AM1.5G. The sphere is far smaller than the wavelength, and a value for a range is a mean over photon energy.", "The lowest plasmon is taken as the first energy at which ε₁ rises through zero with an ε₂ under 2, or under 5 if that zero is sharp. The strongest peak of energy loss can lie far higher."], "structure": {"cell": {"a": 6.747}, "sites": [["K", "4a", 0, 0, 0]], "relaxed_in": "r²SCAN", "starting_structure": "a calculated one from the Materials Project"}, "values": {"unscreened_plasma_energy_of_free_electrons_eV": 4.24, "lowest_plasmon_eV": 3.78, "interband_onset_eV": null, "reflectance_percent": {"450 nm": 86, "550 nm": 92, "633 nm": 93, "650 nm": 94}, "permittivity_at_633_nm": {"ε1": -3.4, "ε2": 0.27}, "interband_ε2": {"0.5 eV": 0.0, "0.75 eV": 0.0, "1 eV": 0.0, "1.25 eV": 0.01, "1.5 eV": 0.02, "2 eV": 0.04, "3 eV": 0.08, "5 eV": 0.04}, "plasmonic_quality_−ε1/ε2_at_633_nm": 12, "colour_CIELAB": {"L*": 97, "a*": -1, "b*": 4, "C*": 4}, "sunlight_absorbed_by_an_opaque_piece_percent": 8, "daylight_through_a_10_nm_film_percent": 94, "absorption_of_a_small_sphere_in_water_um2_per_um3": {"400 to 700 nm": 88, "700 to 1350 nm": 11}, "mean_interband_ε2_from_800_to_2500_nm": 0.01}, "measured": ["Measured on K (bcc, Im-3m): plasma energy 3.72 eV (optical).", "Measured on K (Im-3m): plasma energy 3.94 eV (from optical plasma edge, core polarisation neglected).", "Measured on K (Im-3m): plasma energy 3.84 eV (300 K, extrapolated from infrared, Drude fit from infrared)."], "ground_state": {"method": "r²SCAN", "program": "dft", "energy_above_hull_meV_per_atom": 0, "magnetic_order": "none"}, "notes_on_the_results": {"notes": ["With the transitions between bands, the lowest plasmon lies at 3.78 eV, where the mean ε₁ rises through zero and ε₂, with the free electrons' part, is 0.08.", "Up to 8 eV, the mean ε₂ of the transitions between bands has a local peak of 0.29 at 6.9 eV. It stays under 1 up to 18 eV, the highest energy that is looked at. So the end of the clear window above the plasmon isn't found, and its width gets no value.", "Between 0.5 and 5 eV, a small sphere of it in water absorbs with its most prominent peak at 1.93 eV, where its cross-section for each volume is 723 μm² per μm³ and ε is −3.5 + 0.28i. The sphere's plasmon needs ε₁ near −3.5 and a small ε₂."]}, "run_times": {"this_property": ["r²SCAN single point with independent-particle optics (1 atom, 9×9×9 k-mesh, 20 empty bands): 11 s on 4 vCPUs (AMD EPYC)."]}}